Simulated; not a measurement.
{"formula": "BaInSn2", "space_group": "Pnma", "property": "Bader charges", "method": {"name": "r²SCAN, with Bader's analysis of the density", "program": "our DFT code", "known_error": "In our tests on over 100 crystals, our DFT code's and VASP's mean charges of an element differed by 0.01 e in the median, and by about 0.3 e at most, in perchlorates, where our DFT code's match a calculation with all the electrons."}, "notes": ["Sites are numbered by element in the order of the structure's list, and are given only where an element's atoms differ by 0.05 e or more.", "A Bader charge is not an oxidation state: in a salt it's usually smaller, and in an alloy it also counts how the atoms share the space.", "Our own script averages the atoms' charges, and gives any maximum of the density on a bond between two like atoms of a non-metal or metalloid to those atoms.", "Electrons between the atoms, as in an electride, count as an atom's unless the density has a maximum there.", "The values leave out spin–orbit coupling.", "The remaining notes are on the crystal's structure and ground state.", "r²SCAN puts grey tin, the reference for Sn, about 0.1 eV per atom too far below white tin, the metal (against the real difference in Mehl et al., arXiv:2010.07168). So a metal's formation energy can be about 0.1 eV too high for each Sn atom, as our fit to measured intermetallics also finds, with a wide scatter. That changes its energy above the hull only where elemental Sn is a competing phase."], "values": {"mean_charges_e": {"Ba": 1.25, "In": -0.13, "Sn": -0.56}, "charges_of_unlike_sites_e": {"Sn1": -0.53, "Sn2": -0.59}, "mean_basin_volumes_Å3": {"Ba": 30.3, "In": 31.4, "Sn": 35.9}}, "structure": {"cell": {"a": 7.834, "b": 5.378, "c": 12.683}, "sites": [["Ba", "4c", 0.1465, 0.25, 0.1468], ["In", "4c", 0.1502, 0.25, 0.4244], ["Sn", "4c", 0.0353, 0.25, 0.6487], ["Sn", "4c", 0.1641, 0.25, 0.8646]], "relaxed_in": "r²SCAN", "starting_structure": "a calculated one from the Alexandria database"}, "ground_state": {"method": "r²SCAN", "program": "our DFT code", "energy_above_hull_meV_per_atom": 57, "magnetic_order": "none"}, "run_times": {"this_property": ["Our DFT code, r²SCAN single point with Bader charges (16 atoms, 168 k-points): 20 s on 16 vCPUs (AMD EPYC)."]}}